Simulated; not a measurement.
{"material": "P-6m2 ZrTe(10-10) on I4/mmm La₂BiO₂(101)", "family": "joints between two conductors", "design": {"substrate": "La2BiO2", "film": "ZrTe", "fit": 1}, "method": "One abrupt interface between two stoichiometric slabs in vacuum, at 0 K, with the film strained to the substrate. Indices are on the axes of each space group's standard setting. Each crystal was relaxed beforehand in r²SCAN+rVV10 in VASP. The learned potential PET-MAD ranked its faces and endings, and with D3 chose the arrangement, and but for magnetic metals and some other magnets set the film's thinning and inner displacements and each slab's far face, which DFT holds as they are. r²SCAN+rVV10 in our DFT code (PAW, 480 eV, dipole correction) relaxed up to 6 Å on each side of the interface, and the same atoms of each slab alone, for up to three pairs of endings. The values are those of the pair with the highest work of separation less the cost of its two cuts, which is the potential's less what the bare slabs gain in DFT.", "check_against_measurements": {"summary": "The works were compared with published values for 30 pairs. The 6 pairs of solid elements, whose values rest on estimated surface energies, were 0.27 J/m² off (root mean square), but the 24 of a metal on a carbide, nitride or boride, mostly measured as liquid drops and then raised by 28% (the median by which the solid metals' calculated surface energies exceed their liquids' measured surface tensions), were 1.3 J/m² too high on average, and their differences hardly beat predicting none (1.15 against 1.26 J/m²). The work functions of 41 faces, nearly all of elements, were 0.31 eV off, and 0.11 eV too low on average. Works between other compounds, and the distance, are unchecked. About a fifth of the library was added after this comparison: most of its magnets, ordered alloys and semimetals, every crystal of over 24 atoms, and those with Pr, Nd or a noble gas.", "properties": {"work of separation": {"bar": "missed, with an error in a change of 1.18 J/m², against a bar of 0.45 and 1.44 for predicting no change", "least_change_taken_as_resolved": "1.45 J/m²"}, "contact potential": {"bar": "missed, with an error in a change of 0.41 eV, against a bar of 0.30 and 0.82 for predicting no change", "least_change_taken_as_resolved": "0.45 eV"}}}, "warnings": ["Nothing tests how far the two crystals would react in time, or whether this interface could be grown. Other faces, endings or oxygen contents can give very different values."], "substrate": {"formula": "La2BiO2", "space_group": "I4/mmm", "lattice_lengths_A": [4.058, 4.058, 14.129], "face": "(101)", "cells_in_the_ending": 1, "outer_planes_before_relaxing": "O, La at 0.3 Å, La at 1.6 Å, O at 2.0 Å", "on_the_relaxed_bare_face": "each element's outermost atom lies at a depth of 0.0 Å for O, 0.4 Å for La and 2.6 Å for Bi", "bare_work_function_eV": 1.88}, "film": {"formula": "ZrTe", "space_group": "P-6m2", "lattice_lengths_A": [3.785, 3.785, 3.873], "face": "(10-10)", "cells_in_the_ending": 1, "outer_planes_before_relaxing": "Te, Zr at 1.1 Å", "on_the_relaxed_bare_face": "each element's outermost atom lies at a depth of 0.0 Å for Te and 1.2 Å for Zr", "note": "The lattice lengths are the unstrained crystal's, and the bare levels the strained film's.", "bare_work_function_eV": 4.67}, "fit": "6 cells of ZrTe(10-10) on 3 of La₂BiO₂(101), with [1-210] along [1-1-1], in 89.5 Å² and 93 atoms; the film is strained by +3.4% and −1.6% in the plane and −0.6% along its normal", "values": {"work_of_separation_J_per_m2": 0.75, "shortest_distance_across_A": 3.24, "contact_potential_eV": 2.8}, "standard_errors": {}, "definitions": {"work_of_separation_J_per_m2": "The energy to part the interface into two relaxed slabs, with the film still strained.", "shortest_distance_across_A": "The shortest distance between an atom of the substrate and one of the film.", "contact_potential_eV": "The film's work function less the substrate's, on the bare faces that join."}, "search": ["the learned potential PET-MAD, with D3's dispersion, relaxed 32 placings of 2 pairs of endings, and has a work of separation of 0.83 J/m² for this one", "La₂BiO₂ ends, before relaxing and in one cell of its face, in O, La at 0.3 Å, La at 1.6 Å, O at 2.0 Å", "ZrTe ends, before relaxing and in one cell of its face, in Te, Zr at 1.1 Å"], "other_endings": ["in the same DFT with La₂BiO₂ ending in Bi, O at 1.0 Å, La at 1.3 Å, La at 2.6 Å, which ranks 0.10 J/m² behind: contact potential +1.48 eV and work of separation 0.59 J/m², with a bare work function of 3.19 eV for La₂BiO₂ and Te–La nearest across (its joined cell's furthest atom, of Bi, moved 1.15 Å; less sure, for a slab that may have changed form)"], "bonding": "shortest distance across 3.24 Å (Te–La, the film's atom first); contacts within 1.17 times their covalent radii and 0.7 Å of both atoms' shortest: Te–La 4.5 per nm² at 3.24–3.48 Å", "structure": {"cell_A": [[2.029, 7.35, 0.0], [-12.173, 0.0, 0.0], [0.0, 0.0, 38.4]], "symbols": "Bi O La La O Bi O La La O Bi O La La O Bi O La La O Bi O La La O Bi O La La O Bi O La La O Bi O La La O Bi O La La O Zr Te Zr Te Zr Te Zr Te Zr Te Zr Te Zr Te Zr Te Zr Te Zr Te Zr Te Zr Te Zr Te Zr Te Zr Te Zr Te Zr Te Zr Te Zr Te Zr Te Zr Te Zr Te Zr Te Zr Te", "substrate_atoms": 45, "positions_from_the_learned_potential_A": [[-8.12, 3.02, 7.7], [-6.09, 6.59, 7.82], [-6.09, 0.27, 8.0], [-6.09, 5.02, 9.5], [-8.11, 6.21, 9.85], [-8.11, 2.22, 10.61], [-6.09, 5.65, 11.84], [-8.12, 6.8, 12.11], [-6.08, 3.88, 13.34], [-8.12, 5.03, 13.72], [-8.09, 1.02, 14.85], [-6.08, 4.53, 15.62], [-8.12, 5.61, 16.0], [-6.08, 2.77, 17.12], [-8.09, 3.84, 17.41], [-4.06, 3.02, 7.7], [-2.03, 6.59, 7.82], [-2.03, 0.27, 8.0], [-2.03, 5.02, 9.5], [-4.06, 6.21, 9.85], [-4.06, 2.22, 10.61], [-2.03, 5.65, 11.84], [-4.06, 6.8, 12.11], [-2.03, 3.89, 13.39], [-4.06, 5.04, 13.74], [-3.73, 1.04, 14.85], [-2.04, 4.55, 15.71], [-4.07, 5.62, 16.03], [-2.04, 2.84, 17.33], [-4.11, 3.82, 17.45], [-0.0, 3.02, 7.7], [-10.14, 6.59, 7.82], [-10.14, 0.27, 8.0], [-10.14, 5.02, 9.5], [0.0, 6.21, 9.85], [0.0, 2.22, 10.61], [-10.14, 5.65, 11.84], [-0.0, 6.8, 12.11], [-10.14, 3.87, 13.34], [0.01, 4.99, 13.75], [-0.32, 1.02, 14.84], [-10.12, 4.47, 15.64], [0.02, 5.55, 16.03], [-10.1, 2.72, 17.17], [0.06, 3.7, 17.39], [-0.02, 4.26, 30.7], [-10.84, 1.81, 30.0], [0.48, 6.09, 27.81], [-10.34, 3.64, 26.7], [-0.02, 4.26, 24.53], [-10.85, 1.8, 23.45], [0.5, 6.12, 21.3], [-10.3, 3.65, 20.22], [-8.48, 3.04, 30.7], [-7.12, 0.59, 30.0], [-7.97, 4.87, 27.81], [-6.62, 2.42, 26.7], [-8.47, 3.03, 24.54], [-7.13, 0.57, 23.46], [-7.94, 4.94, 21.32], [-6.63, 2.38, 20.24], [-4.76, 1.81, 30.7], [-1.37, 6.71, 30.0], [-4.25, 3.64, 27.81], [-2.9, 1.19, 26.7], [-4.76, 1.8, 24.53], [-1.37, 6.7, 23.44], [-4.23, 3.69, 21.3], [-2.94, 1.18, 20.07], [-1.04, 0.59, 30.7], [-9.83, 5.49, 30.0], [-0.53, 2.42, 27.81], [-9.32, 7.32, 26.7], [-1.04, 0.59, 24.53], [-9.83, 5.5, 23.45], [-0.54, 2.4, 21.31], [-9.34, 7.34, 19.88], [-7.46, 6.71, 30.7], [-6.11, 4.26, 30.0], [-8.98, 1.19, 27.81], [-5.6, 6.09, 26.7], [-7.46, 6.7, 24.53], [-6.1, 4.26, 23.45], [-9.02, 1.11, 21.32], [-5.61, 6.09, 19.91], [-3.74, 5.49, 30.7], [-2.39, 3.04, 30.0], [-3.24, 7.32, 27.81], [-1.88, 4.87, 26.7], [-3.74, 5.48, 24.53], [-2.39, 3.04, 23.45], [-3.27, 7.25, 21.31], [-1.84, 4.89, 20.02]], "relaxed_positions_A": [[-8.12, 3.02, 7.7], [-6.09, 6.59, 7.82], [-6.09, 0.27, 8.0], [-6.09, 5.02, 9.5], [-8.11, 6.21, 9.85], [-8.11, 2.22, 10.61], [-6.09, 5.65, 11.84], [-8.12, 6.8, 12.11], [-6.09, 3.87, 13.31], [-8.12, 5.01, 13.73], [-8.11, 1.01, 14.8], [-6.09, 4.5, 15.64], [-8.13, 5.57, 16.0], [-6.09, 2.74, 17.13], [-8.11, 3.77, 17.43], [-4.06, 3.02, 7.7], [-2.03, 6.59, 7.82], [-2.03, 0.27, 8.0], [-2.03, 5.02, 9.5], [-4.06, 6.21, 9.85], [-4.06, 2.22, 10.61], [-2.03, 5.65, 11.84], [-4.06, 6.8, 12.11], [-2.04, 3.87, 13.34], [-4.06, 5.02, 13.75], [-3.83, 1.03, 14.83], [-2.05, 4.51, 15.71], [-4.08, 5.59, 16.01], [-2.05, 2.81, 17.31], [-4.11, 3.78, 17.49], [-0.0, 3.02, 7.7], [-10.14, 6.59, 7.82], [-10.14, 0.27, 8.0], [-10.14, 5.02, 9.5], [0.0, 6.21, 9.85], [0.0, 2.22, 10.61], [-10.14, 5.65, 11.84], [0.0, 6.8, 12.11], [-10.14, 3.85, 13.3], [-0.0, 4.98, 13.74], [-0.26, 1.02, 14.82], [-10.13, 4.44, 15.64], [0.01, 5.53, 16.0], [-10.13, 2.7, 17.18], [0.04, 3.7, 17.43], [0.0, 4.27, 30.74], [-10.82, 1.82, 30.04], [0.51, 6.09, 27.85], [-10.31, 3.64, 26.74], [0.0, 4.26, 24.55], [-10.82, 1.8, 23.52], [0.53, 6.11, 21.37], [-10.28, 3.65, 20.29], [-8.45, 3.04, 30.74], [-7.1, 0.59, 30.04], [-7.95, 4.87, 27.85], [-6.59, 2.42, 26.74], [-8.45, 3.03, 24.56], [-7.1, 0.57, 23.52], [-7.92, 4.92, 21.38], [-6.61, 2.38, 20.3], [-4.73, 1.82, 30.74], [-1.35, 6.72, 30.04], [-4.23, 3.64, 27.85], [-2.87, 1.19, 26.74], [-4.73, 1.8, 24.56], [-1.35, 6.7, 23.5], [-4.21, 3.68, 21.37], [-2.9, 1.16, 20.13], [-1.01, 0.59, 30.74], [-9.8, 5.49, 30.04], [-0.51, 2.42, 27.85], [-9.3, 7.32, 26.74], [-1.02, 0.58, 24.55], [-9.8, 5.49, 23.5], [-0.51, 2.41, 21.4], [-9.3, 7.35, 19.97], [-7.44, 6.72, 30.74], [-6.08, 4.27, 30.04], [-8.96, 1.19, 27.85], [-5.58, 6.09, 26.74], [-7.44, 6.7, 24.56], [-6.08, 4.26, 23.5], [-8.99, 1.14, 21.41], [-5.58, 6.1, 20.0], [-3.72, 5.49, 30.74], [-2.36, 3.04, 30.04], [-3.21, 7.32, 27.85], [-1.86, 4.87, 26.74], [-3.72, 5.48, 24.55], [-2.37, 3.03, 23.5], [-3.24, 7.27, 21.38], [-1.82, 4.88, 20.1]], "largest_force_eV_per_A": 0.048}, "run_times": ["structure search with the learned potential PET-MAD and D3 (93 atoms): 110 s on 16 vCPUs (Intel Xeon).", "r²SCAN+rVV10 relaxation of a slab in our DFT code, 5 runs (45 to 93 atoms): 46 to 565 s each on 16 vCPUs (AMD EPYC).", "r²SCAN+rVV10 single point of a slab in our DFT code, 5 runs (45 to 93 atoms): 42 to 246 s each on 16 vCPUs (AMD EPYC, Intel Xeon)."]}